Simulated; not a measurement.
{"property": "binding energies and charge levels of a defect pair", "host": "monoclinic ZrO₂", "formula": "ZrO2", "space_group": "P2_1/c", "defect": "Mg on a site of Zr next to Sc on a site of Zr", "symbol": "Mg_Zr–Sc_Zr", "method": "The defects' values and the gaps are calculated by DFT, and not measured. The main ones are the hybrid HSE06's, with PBE0's and r²SCAN's beside them where those were obtained. The program is the DFT code, a plane-wave PAW code, at 420 eV, with one mean-value k-point in each supercell. In every functional the cell is held at r²SCAN's lattice, and the host's sites and the distances between them are r²SCAN's. At each charge r²SCAN relaxed many starts in the small cell (sites, bonds made or broken, spins and random moves), and the best of those in the main cell. HSE06 then relaxed the best few at the charges that might be stable, with further starts where a carrier might settle on one atom. PBE0, whose gap is wider, relaxed HSE06's lowest states again. Charged cells have Kumagai and Oba's correction (Phys. Rev. B 89, 195205), by our own code, with the static permittivity. Band edges are the perfect crystal's in the same functional, a hybrid's from a coarse mesh plus r²SCAN's change to a fine one, and they aren't shifted to the measured gap. As a check of the size, r²SCAN's lowest structures were relaxed again in the large cell. There is no spin–orbit coupling, dispersion term or vibrational energy. Each run's spin is collinear and fixed. Open shells with no net spin were tried only on dangling bonds in a covalent crystal, or where some moments had turned over by themselves. Holes on separate anions were mostly tried only with parallel spins, so their net spin is undecided.", "known_error": "Against 60 measured levels of pairs, most of them in Si and none a deep one in an oxide, this method's HSE06 missed by 0.09 eV on average and by at most 0.42, so close levels or spins may be in the wrong order, and 14 of the 60 came out metastable or at or beyond a band's edge. Against 18 measured binding energies HSE06 missed by 0.21 eV on average and by at most 0.74, nearly always binding too strongly. Other functionals' values weren't checked against measurements. Levels in wide-gap oxides and nitrides are probably less sure, since they move with the share of exact exchange. The large cell moved about 95% of r²SCAN's levels and bindings by 0.09 eV or less, though it tends to move a layered host's further. Searching 61 defects again, with three times the random moves, found a lower state in HSE06 for 5 of them, by 0.2 to 0.5 eV, and at 7 of 183 stable charges.", "definitions": "The two parts are nearest neighbours of their kinds of site, and an interstitial lies beside its partner or on an atom beside it. A binding energy is the separate parts' energy less the pair's, so it's positive where they attract. At a fixed charge the parts share it in the cheapest way that their counted states allow, which may leave a hole (h⁺) or an electron (e⁻) to the crystal. At a given Fermi level each has its own stable charge, and electrons come and go at that level. A neutral defect is the lowest of its neutral state and its charged ones with their carriers given to the crystal, at the band's edge or self-trapped. Each charge has the lowest sites, shape and spin that were found for it, so a level may join states on unlike sites. Levels are thermodynamic. Stable charges, structures and unlabelled values are HSE06's. A level at or just beyond an edge is of a localised state, and may lie inside the real gap, above all where HSE06's is too narrow. Another functional's values are for the same charges, from its own valence band, and may lie outside its own gap. They're left out where no such state was obtained in it, or its lowest isn't counted. A state isn't counted if a carrier has over 30% of its weight spread on the far half of the atoms, so shallow, hydrogen-like levels are missing, and such a donor or acceptor shows as charged across the gap. Nor is one in which the host breaks down at an extreme charge, by joining its anions with more holes than the parts bring or by further atoms leaving their sites, though most that have a milder charge's shape do count, as do most pairs with v_O at +2. Such states weren't searched in full. A state's energy is its cell's less the perfect cell's, with its electrons exchanged at the valence band's top and no reservoir for its atoms. Its nearest atoms are in Å from its middle. An atom's moment is the spin in its share of the cell, which can be a neighbour's dangling bond's. A small v is a vacancy.", "notes_with_values_in_HSE06_unless_they_name_another_method": ["Some of these results are doubtful; see the notes after them."], "band_gap_eV": {"HSE06": 5.21, "PBE0": 5.97, "r2SCAN": 4.16}, "binding_energies": {"at_fixed_charge": [{"reaction": "Mg_Zr(+1) + Sc_Zr(-1) → Mg_Zr–Sc_Zr(0)", "binding_eV": {"HSE06": 0.79, "PBE0": 0.79}}, {"reaction": "Mg_Zr(0) + Sc_Zr(-1) → Mg_Zr–Sc_Zr(-1)", "binding_eV": {"HSE06": 0.25, "PBE0": 0.25, "r2SCAN": 0.24, "r2SCAN_in_the_large_cell": 0.24}}, {"reaction": "Mg_Zr(-2) + Sc_Zr(-1) → Mg_Zr–Sc_Zr(-3)", "binding_eV": {"HSE06": -0.3, "PBE0": -0.3, "r2SCAN": -0.3, "r2SCAN_in_the_large_cell": -0.31}}], "by_fermi_level_in_HSE06": [{"fermi_level": "the host's own trapped hole's", "reaction": "Mg_Zr(+2) + Sc_Zr(+1) + 3 e⁻ → Mg_Zr–Sc_Zr(0)", "doubt": "Undecided, since in HSE06 it would move by -1.1 eV with the rearranged states that aren't counted.", "binding_eV": {"HSE06": 0.16}}, {"fermi_level": "mid-gap", "reaction": "Mg_Zr(-2) + Sc_Zr(-1) → Mg_Zr–Sc_Zr(-3)", "binding_eV": {"HSE06": -0.3}}, {"fermi_level": "the conduction band's bottom", "reaction": "Mg_Zr(-2) + Sc_Zr(-1) → Mg_Zr–Sc_Zr(-3)", "binding_eV": {"HSE06": -0.3}}], "between_neutral_defects_in_HSE06": {"binding_eV": {"HSE06": 0.87}, "with_their_carriers_in_the_crystal": []}, "further_apart_in_r2SCAN": {"charge": -3, "about": "Some pairings beyond nearest neighbours, on the nearest pair's kinds of site, each relaxed once at its spin, with no search. A negative energy means that it's bound more strongly.", "pairings": [{"sites_apart_Å": 4.56, "energy_above_the_nearest_pair_eV": {"r2SCAN": -0.07}}]}}, "stable_charges_in_HSE06": [0, -1, -3], "charge_transition_levels": [{"transition": "(0/-1)", "above_valence_band_eV": {"HSE06": 1.21, "PBE0": 1.59, "r2SCAN": 0.56, "r2SCAN_in_the_large_cell": 0.56}, "below_conduction_band_in_HSE06_eV": 4.0}, {"transition": "(-1/-3)", "above_valence_band_eV": {"HSE06": 1.63, "PBE0": 2.01, "r2SCAN": 0.83, "r2SCAN_in_the_large_cell": 0.84}, "below_conduction_band_in_HSE06_eV": 3.58}], "levels_of_metastable_charges_between": [{"transition": "(-1/-2)", "above_valence_band_eV": {"HSE06": 1.89, "r2SCAN": 0.98}, "below_conduction_band_in_HSE06_eV": 3.32}, {"transition": "(-2/-3)", "above_valence_band_eV": {"HSE06": 1.37, "r2SCAN": 0.69}, "below_conduction_band_in_HSE06_eV": 3.84}], "parts_alone": {"Mg_Zr": {"stable_charges_in_HSE06": [2, 1, 0, -2], "charge_transition_levels": [{"transition": "(+2/+1)", "above_valence_band_eV": {"HSE06": 0.23, "PBE0": 0.61}, "below_conduction_band_in_HSE06_eV": 4.98}, {"transition": "(+1/0)", "above_valence_band_eV": {"HSE06": 0.66, "PBE0": 1.04}, "below_conduction_band_in_HSE06_eV": 4.55}, {"transition": "(0/-2)", "above_valence_band_eV": {"HSE06": 1.36, "PBE0": 1.74, "r2SCAN": 0.57, "r2SCAN_in_the_large_cell": 0.57}, "below_conduction_band_in_HSE06_eV": 3.85}], "levels_of_metastable_charges_between": [{"transition": "(0/-1)", "above_valence_band_eV": {"HSE06": 1.71, "PBE0": 2.09, "r2SCAN": 0.77, "r2SCAN_in_the_large_cell": 0.79}, "below_conduction_band_in_HSE06_eV": 3.5}, {"transition": "(-1/-2)", "above_valence_band_eV": {"HSE06": 1.0, "PBE0": 1.39, "r2SCAN": 0.36, "r2SCAN_in_the_large_cell": 0.35}, "below_conduction_band_in_HSE06_eV": 4.2}]}, "Sc_Zr": {"stable_charges_in_HSE06": [1, 0, -1], "charge_transition_levels": [{"transition": "(+1/0)", "above_valence_band_eV": {"HSE06": 0.34, "PBE0": 0.73}, "below_conduction_band_in_HSE06_eV": 4.87}, {"transition": "(0/-1)", "above_valence_band_eV": {"HSE06": 0.58, "PBE0": 0.97, "r2SCAN": 0.08, "r2SCAN_in_the_large_cell": 0.07}, "below_conduction_band_in_HSE06_eV": 4.62}]}}, "states": [{"method": "HSE06", "charge": 0, "stable_for_fermi_levels_eV": [0.0, 1.21], "net_spin_μB": 1, "structure": "One O lies between the sites, with 1 O at 1.31 Å, 1 Mg at 2.31 Å and 1 Sc at 2.35 Å. One Mg lies 0.34 Å from a 7-fold site of Zr, with 7 O at 1.99 to 2.48 Å. One Sc lies on a 7-fold site of Zr, with 7 O at 2.08 to 2.35 Å. A 3-fold site of O is empty, 1.05 Å from the O, 2.36 Å from the Mg and 2.23 Å from the Sc. Its largest moments, in μB, are 0.48 on O and 0.41 on O.", "energy_eV": {"HSE06": 4321.537}, "of_which_Kumagai_Oba_correction_eV": 0, "nearest_atoms": ["O 0.20 -0.24 -0.53", "Mg 1.46 1.67 -0.16", "Sc -1.77 -1.29 0.18", "O 0.21 0.24 -1.75", "O 2.04 2.94 1.25", "O -0.42 2.45 -0.55", "O 2.44 2.98 -1.44", "O -3.21 -2.38 1.22", "O -0.44 -2.74 -0.52", "O -0.80 -1.81 2.01", "O -2.39 0.26 -1.18", "O -2.79 -2.31 -1.44", "O 2.25 0.31 1.43", "O 2.82 0.26 -1.30", "O -2.74 0.32 1.46", "Zr 0.92 -0.86 2.54", "O -0.31 0.69 3.10", "Zr 1.86 -0.88 -2.87", "O 1.94 -2.34 1.20"], "next_state_found": {"method": "HSE06", "higher_by_eV": {"HSE06": 0.1}, "net_spin_μB": 1, "structure": "One O lies between the sites, with 1 O at 1.31 Å, 1 Mg at 2.29 Å and 1 Zr at 2.35 Å. One Mg lies 0.34 Å from a 7-fold site of Zr, with 7 O at 2.00 to 2.47 Å. One Sc lies on a 7-fold site of Zr, with 7 O at 2.11 to 2.29 Å. A 3-fold site of O is empty, 1.01 Å from the O, 2.37 Å from the Mg and 3.88 Å from the Sc. Its largest moments, in μB, are 0.45 on O and 0.44 on O."}}, {"method": "HSE06", "charge": -1, "stable_for_fermi_levels_eV": [1.21, 1.63], "net_spin_μB": 0, "structure": "One Mg lies on a 7-fold site of Zr, with 7 O at 2.04 to 2.33 Å. One Sc lies on a 7-fold site of Zr, with 6 O at 2.07 to 2.28 Å. Those two atoms are 3.68 Å apart. Of the host's other atoms, these have drawn together: O–O from 2.80 to 1.45 Å.", "energy_eV": {"HSE06": 4322.743}, "of_which_Kumagai_Oba_correction_eV": 0.259, "nearest_atoms": ["Mg 0.21 1.22 -1.36", "Sc -0.21 -1.22 1.36", "O 0.84 2.54 0.06", "O -0.99 -0.45 -1.54", "O 0.41 -2.68 2.69", "O -1.47 0.34 1.93", "O -1.60 2.18 -1.75", "O -1.97 -2.18 0.80", "O 1.20 -0.09 0.29", "O 1.28 2.60 -2.63", "O 0.86 -0.11 2.95", "O 1.69 -0.12 -2.46", "O 0.80 -2.76 0.03", "O -0.93 -0.04 -2.94"], "next_state_found": {"method": "HSE06", "higher_by_eV": {"HSE06": 0.05}, "net_spin_μB": 0, "structure": "One Mg lies on a 7-fold site of Zr, with 7 O at 2.05 to 2.37 Å. One Sc lies on a 7-fold site of Zr, with 7 O at 2.07 to 2.35 Å. Those two atoms are 4.15 Å apart. Of the host's other atoms, these have drawn together: O–O from 2.80 to 1.46 Å. Of the host's other atoms, these have drawn apart: Zr–O from 2.16 to 3.11 Å."}}, {"method": "HSE06", "charge": -2, "stable_for_fermi_levels_eV": null, "net_spin_μB": 1, "structure": "One Mg lies on a 7-fold site of Zr, with 7 O at 2.01 to 2.61 Å. One Sc lies on a 7-fold site of Zr, with 7 O at 2.06 to 2.28 Å. Those two atoms are 4.13 Å apart. Its largest moments, in μB, are 0.90 on O.", "energy_eV": {"HSE06": 4324.628}, "of_which_Kumagai_Oba_correction_eV": 0.665}, {"method": "HSE06", "charge": -3, "stable_for_fermi_levels_eV": [1.63, 5.21], "net_spin_μB": 0, "structure": "One Mg lies on a 7-fold site of Zr, with 7 O at 2.03 to 2.54 Å. One Sc lies on a 7-fold site of Zr, with 7 O at 2.07 to 2.36 Å. Those two atoms are 3.98 Å apart.", "energy_eV": {"HSE06": 4326.0}, "of_which_Kumagai_Oba_correction_eV": 1.24, "nearest_atoms": ["Mg 0.18 -1.47 -1.32", "Sc -0.18 1.47 1.32", "O -1.51 -0.39 -1.60", "O -1.93 0.40 1.06", "O -0.93 -3.06 -0.51", "O -1.37 3.03 2.11", "O -0.96 2.21 -0.54", "O -0.54 -2.23 -3.22", "O 0.97 -0.08 0.16", "O 0.50 0.01 2.80", "O 1.41 2.64 0.36", "O 1.86 -2.66 -2.28", "O 1.39 0.08 -2.52", "O 0.99 2.58 3.04", "O 1.49 -2.69 0.48"], "next_state_found": {"method": "HSE06", "higher_by_eV": {"HSE06": 0.07}, "net_spin_μB": 0, "structure": "One Sc lies on a 7-fold site of Zr, with 7 O at 2.00 to 2.44 Å. One Mg lies on a 7-fold site of Zr, with 7 O at 2.03 to 2.56 Å. Those two atoms are 3.81 Å apart."}}], "search": {"charges_tried": [-5, -4, -3, -2, -1, 0, 1, 2], "r2SCAN_relaxations_in_the_small_cell": 441, "r2SCAN_relaxations_in_the_main_cell": 44, "HSE06_relaxations": 40}, "host_crystal": {"lattice": "relaxed in r²SCAN", "primitive_cell_Å": ["5.1540 0.0000 -0.0098", "0.0000 5.2256 0.0000", "-0.8618 0.0000 5.2606"], "atoms_Å": ["Zr 0.9036 0.2201 1.5249", "Zr 3.3885 5.0055 3.7259", "Zr 3.8195 2.8328 1.0956", "Zr 0.4727 2.3927 4.1552", "O -0.1904 3.8812 2.7459", "O 4.4826 1.3444 2.5049", "O 4.0516 1.2684 5.1352", "O 0.2405 3.9572 0.1156", "O 1.6574 0.8734 3.4432", "O 2.6348 4.3522 1.8076", "O 2.2039 3.4861 4.4379", "O 2.0883 1.7394 0.8129"], "static_permittivity_in_r2SCAN_xx_yy_zz": [22.5, 21.0, 16.8], "supercells": {"small": {"atoms": 72, "nearest_image_Å": 9.6}, "main": {"atoms": 144, "nearest_image_Å": 12.5, "matrix": [[-1, -2, -1], [1, -2, 1], [-2, 1, 1]], "k_point": [0.23, -0.23, 0.208]}, "large": {"atoms": 288, "nearest_image_Å": 16}}}, "notes_on_the_results": {"notes_with_values_in_HSE06_unless_they_name_another_method": ["Mg_Zr–Sc_Zr(0) has more of the host's atoms off their sites than at -3, so its further carriers may be held by the rearranged host as much as by the defect.", "Mg_Zr–Sc_Zr(+1) has a state in which atoms of the host have joined or left their sites to take the further holes, which isn't counted. It would lie under the less positive charges for a Fermi level below 1.30 eV.", "Mg_Zr(+2) has more bonds between the host's anions than at -2, so its further holes may be held by the rearranged host as much as by the defect.", "Mg_Zr(+1) has more bonds between the host's anions than at -2, so its further holes may be held by the rearranged host as much as by the defect.", "Mg_Zr(+1) has a state in which atoms of the host have joined or left their sites to take the further holes, which isn't counted. It would lie under the less positive charges for a Fermi level below 0.91 eV. The state that is given lies 0.25 eV above it.", "Mg_Zr(+2) has a state in which atoms of the host have joined or left their sites to take the further holes, which isn't counted. It would lie under the less positive charges for a Fermi level below 0.95 eV. The state that is given lies 1.01 eV above it.", "Sc_Zr(+1) has a state in which atoms of the host have joined or left their sites to take the further holes, which isn't counted. It would lie under the less positive charges for a Fermi level below 1.00 eV. The state that is given lies 1.08 eV above it.", "Sc_Zr(+2) has a state in which atoms of the host have joined or left their sites to take the further holes, which isn't counted. It would lie under the less positive charges for a Fermi level below 0.79 eV.", "In HSE06 the host traps a hole by itself, 0.17 eV from the band's edge, so a further one that a defect holds no more than 0.05 eV deeper isn't counted."]}, "run_times": ["search of many r²SCAN relaxations, four at a time, in the small cell, 11 runs (72 atoms): 538 to 1,837 s each on 16 vCPUs (AMD EPYC).", "r²SCAN relaxation, in the main cell, 46 runs: 39 to 392 s each on 8 vCPUs (AMD EPYC, Intel Xeon).", "HSE06 band edges, in the primitive cell (12 atoms): 15 s on 32 vCPUs (AMD EPYC).", "r²SCAN band edges, in the primitive cell, 2 runs (12 atoms): 4 to 33 s each on 32 vCPUs (AMD EPYC).", "HSE06 relaxation, in the main cell, 41 runs: 6 to 33 s each on one H100.", "r²SCAN relaxation, in the large cell, 4 runs: 4 to 9 s each on one H100.", "PBE0 relaxation, in the main cell, 4 runs: 5 to 12 s each on one H100.", "PBE0 band edges, in the primitive cell (12 atoms): 13 s on 32 vCPUs (AMD EPYC)."]}